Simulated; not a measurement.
{"formula": "Na3AgGe", "space_group": "Cmcm", "property": "optical response and colour of a metal", "method": {"name": "r²SCAN", "program": "dft", "known_error": "In our tests on 21 metals, its reflectance near 633 nm missed the measured one by 4 percentage points in the median, but by 19 to 28 in copper, TiN and AuAl₂, and in an earlier test by 38 in VN."}, "notes": ["The spectrum is that of independent particles, without local fields or spin–orbit coupling. The free electrons' damping isn't calculated, but taken as 0.1 eV. The transitions between bands are smeared by 0.1 eV, and their lifetimes, which would smooth peaks and dips, are left out.", "A reflectance is a flat surface's at normal incidence, and the colour is that of its mirror reflection in daylight. They and ε are means over polarisations. The film is free-standing and has that mean ε, and the sunlight is AM1.5G. The sphere is far smaller than the wavelength, and a value for a range is a mean over photon energy. The dip is the lowest clear local minimum from 390 to 750 nm, and its place is only rough.", "r²SCAN puts the filled d bands of Ag too high, so any transitions from them begin too low, in a true metal by some tenths of an eV."], "caution": "Some of these results are doubtful; see the notes after them.", "values": {"unscreened_plasma_energy_of_free_electrons_eV": null, "polarisation_of_plasmon_and_onset": "none, as they are those of the mean ε", "lowest_plasmon_eV": null, "interband_onset_eV": 0.44, "reflectance_percent": {"450 nm": 53, "550 nm": 49, "633 nm": 53, "650 nm": 53}, "permittivity_at_633_nm": {"ε1": -3.1, "ε2": 21}, "dip_in_reflectance": {"wavelength_nm": 550, "reflectance_percent": 49}, "interband_ε2": {"0.5 eV": 1.1, "0.75 eV": 1.4, "1 eV": 5.6, "1.25 eV": 20, "1.5 eV": 28, "2 eV": 20, "3 eV": 7.8, "5 eV": 2.8}, "plasmonic_quality_−ε1/ε2_at_633_nm": 0.14, "colour_CIELAB": {"L*": 77, "a*": 2, "b*": -2, "C*": 3}, "sunlight_absorbed_by_an_opaque_piece_percent": 51, "daylight_through_a_10_nm_film_percent": 28, "width_of_hyperbolic_range_eV": 0.06, "absorption_of_a_small_sphere_in_water_um2_per_um3": {"400 to 700 nm": 15, "700 to 1350 nm": 2.8}, "mean_interband_ε2_from_800_to_2500_nm": 11}, "structure": {"cell": {"a": 5.161, "b": 10.328, "c": 8.737}, "sites": [["Na", "4c", 0, 0.4381, 0.25], ["Na", "8f", 0, 0.2883, 0.5782], ["Ag", "4a", 0, 0, 0], ["Ge", "4c", 0, 0.1316, 0.25]], "relaxed_in": "r²SCAN", "starting_structure": "a guess, made by putting other elements into another crystal's structure, and relaxing or resizing it with learned potentials"}, "ground_state": {"method": "r²SCAN", "program": "dft", "energy_above_hull_meV_per_atom": 0, "magnetic_order": "none"}, "notes_on_the_results": {"notes": ["In this method it is a semimetal, whose few free carriers depend on how the Fermi level is smeared. Their plasma energy comes out about 1.3 eV (1.6 along a, 0.6 along b and 1.4 along c), which is too rough to count as a value, and the plasmon gets none either.", "Up to 8 eV, the mean ε₂ of the transitions between bands has a local peak of 32 at 1.6 eV. It first reaches 1 at 0.44 eV.", "At 633 nm, by axis, ε is 6.0 + 7.4i along a, −2.5 + 24i along b and −13 + 33i along c. Depending on the polarisation, it reflects 31% along a, 58% along b and 69% along c, a contrast of 38 points.", "Between 0.5 and 5 eV, a small sphere of it in water absorbs with its most prominent peak at 4.97 eV, where its cross-section for each volume is 191 μm² per μm³ and ε is −3.0 + 1.7i for the polarisation that absorbs most. The sphere's plasmon needs ε₁ near −3.5 and a small ε₂.", "From 0.3 eV, the lowest energy that is looked at, to 0.36 eV the crystal is hyperbolic: ε₁ is negative for one polarisation and positive for another, and in both larger in size than ε₂. The loss matters least at 0.30 eV, where ε is −14 + 11i along a, 15 + 1.8i along b and 7.1 + 6.4i along c. Its upper end is set by the negative ε₁, and just beyond it ε is −6.1 + 6.4i along a."]}, "run_times": {"this_property": ["r²SCAN single point with independent-particle optics (10 atoms, 320 k-points, 160-point k-mesh for the optics, 127 bands, k·p interpolation between the k-points): 42 s on 4 vCPUs (AMD EPYC)."]}}